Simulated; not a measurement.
{"formula": "RhPd8Ag2", "space_group": "C2/m", "property": "plasma frequency and Fermi velocity", "method": {"name": "r²SCAN", "program": "The DFT code and BoltzTraP2 26.3.1", "known_error": "In our tests on 28 metals, its plasma frequencies missed the measured ones by 13% in the median and were mostly too high, most of all in the magnets Fe and FeSn, at 1.7 and 2.6 times the measured."}, "notes": ["BoltzTraP2 interpolated the bands from 15940 irreducible k-points. The sums over the Fermi surface are at 300 K, without spin–orbit coupling. The plasma frequency is Drude's, unscreened. All electrons are taken to have one mean free path λ, which isn't calculated. Correlations that make electrons heavier are left out.", "These are the figures of the magnetic order that is given, and can change much with that order.", "The remaining notes are on the crystal's structure and ground state.", "r²SCAN can give a metal moments that are too large, or that the real one lacks, and can choose the wrong order."], "caution": "The crystal's structure or ground state is in some doubt; see the notes after the results.", "values": {"plasma_frequency_eV": 4.7, "rms_fermi_velocity_1e5_m_per_s": 3.67, "resistivity_times_mean_free_path_1e-16_ohm_m2": 11.9, "lowest_plasma_frequency_eV": 4.54, "highest_plasma_frequency_eV": 4.85, "resistivity_times_mean_free_path_along_best_axis_1e-16_ohm_m2": 10.8, "resistivity_times_mean_free_path_along_worst_axis_1e-16_ohm_m2": 13.2, "spin_polarisation_of_current_percent": 59}, "structure": {"cell": {"a": 14.221, "b": 3.928, "c": 6.233, "beta": 105.18}, "sites": [["Rh", "2a", 0, 0, 0], ["Pd", "4i", 0.0879, 0, 0.447], ["Pd", "4i", 0.1798, 0, 0.9089], ["Pd", "4i", 0.367, 0, 0.8272], ["Pd", "4i", 0.4559, 0, 0.2729], ["Ag", "4i", 0.2736, 0, 0.3635]], "relaxed_in": "r²SCAN", "starting_structure": "a calculated one from the Alexandria database"}, "ground_state": {"method": "r²SCAN", "program": "dft", "energy_above_hull_meV_per_atom": 39, "magnetic_order": "ferromagnetic"}, "notes_on_the_results": {"notes": ["The plasma frequency is 4.85 eV along b, 4.69 at 23° from c and 4.54 at 13° from [101], with a root mean square of 4.70.", "The resistivity times λ is 10.8 × 10⁻¹⁶ Ω m² along b, 12.1 at 20° from c and 13.2 at 10° from [101], with a harmonic mean of 11.9.", "The mean plasma frequency is 4.18 eV for the majority spin and 2.14 eV for the minority spin, which add in squares. In these sums the two spins have 0.14 and 0.82 states per eV and atom, with root-mean-square velocities of 8.64 and 1.80 × 10⁵ m/s. With one relaxation time, the current's spin polarisation is 59%, in favour of the majority spin.", "The remaining notes are on the crystal's structure and ground state.", "The ground state leaves out spin–orbit coupling, which is strong on Rh, and can change or remove the moments, and with them the order and any gap."]}, "run_times": {"this_property": ["r²SCAN single point with band energies, 82 runs (11 atoms, 640 k-points, spin-polarised): from 57 s (bands at 343 k-points) to 2.1 min (bands at 317 k-points) on 16 vCPUs (Intel Xeon), summing to 1.8 h.", "BoltzTraP2, band interpolation and Boltzmann transport, 4 runs (11 atoms): from 19 s (19 bands, 128 irreducible k-points) to 88 s (19 bands, 2,740 irreducible k-points) on 4 vCPUs (AMD EPYC), summing to 2.9 min.", "BoltzTraP2, band interpolation and Boltzmann transport, 2 runs (11 atoms, 20 bands): 2.9 min (7,676 irreducible k-points) and 17 min (15,940 irreducible k-points) on 32 vCPUs (AMD EPYC).", "Together these used 40 vCPU-hours."]}}